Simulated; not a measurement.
{"formula": "La2VPt3Si4", "space_group": "P-4m2", "property": "magnetic ground state among collinear orders", "method": {"name": "r²SCAN", "program": "dft", "known_error": "On metals of V to Ni other than oxides and halides in our tests, it told rightly whether a magnet has a net moment or is an antiferromagnet in 82 of 96, made strong magnets' net moments 14% too large on average, and gave moments to 13 of 22 that have no magnetic order. Its competing phases and elements may have used any of our builds. Put on one zero, their energies agreed within 0.13 meV per atom in nine of ten, but about one magnetic run in fifty ended in another state."}, "notes": ["The moments are spins alone, and a site's is that within a sphere whose radius is about 0.4 of its atom's shortest bond.", "The values with spin–orbit coupling rest on a further run, with no atom moved and the spins started along c. All the others leave it out.", "Plain r²SCAN's moments in the antiferromagnetic metals that we tested were about right where the measured ones are large, but 1 to 2 μB too high where those are about 2 μB or less. Plain r²SCAN also gives moments, small or large, to many metals that have no magnetic order."], "caution": "Some of these results are doubtful; see the notes after them.", "structure": {"cell": {"a": 4.258, "c": 10.164}, "sites": [["La", "2g", 0, 0.5, 0.2564], ["V", "1a", 0, 0, 0], ["Pt", "1b", 0.5, 0.5, 0], ["Pt", "2g", 0, 0.5, 0.6179], ["Si", "1c", 0.5, 0.5, 0.5], ["Si", "1d", 0, 0, 0.5], ["Si", "2g", 0, 0.5, 0.8664]], "relaxed_in": "r²SCAN", "starting_structure": "a calculated one from the Alexandria database"}, "values": {"magnetic_order": "antiferromagnetic", "kind_of_order_is_decided_in_this_method": true, "net_moment_μB_per_formula_unit": 0.0, "site_moments_μB": {"V": [1.93, -1.93]}, "with_spin_orbit": {"sizes_of_spin_moments_μB": {"V": 1.93}}, "without_it_on_the_same_k_points": {"sizes_of_spin_moments_μB": {"V": 1.92}}, "list_of_orders": [{"order": "the ground state's order (spins opposed in all of the V–V pairs at 4.26 Å and all at 10.14 Å)", "energy_meV_per_magnetic_atom": -13.5}, {"order": "spins opposed in none of the V–V pairs at 4.26 Å and all at 10.14 Å", "energy_meV_per_magnetic_atom": -12.7}, {"order": "parallel spins", "energy_meV_per_magnetic_atom": 0}, {"order": "spins opposed in all of the V–V pairs at 4.26 Å and half at 10.14 Å", "energy_meV_per_magnetic_atom": 7.4}]}, "ground_state": {"method": "r²SCAN", "program": "dft", "energy_above_hull_meV_per_atom": 16}, "notes_on_the_results": {"notes": ["By their coarse meshes of k-points, the list's energies can be several meV off.", "Spins are opposed in all of the V–V pairs at 4.26 Å and in none at 6.02 Å. The spins form alternating (111) layers, 2.9 Å apart.", "This is the lowest state found from eight collinear starts. The list's distances and energies, per V, are from rougher runs with fewer k-points, on the structure relaxed from parallel spins. With the two compared states relaxed and with the full k-points, this state lies 13.2 meV per V below parallel spins. The list leaves out further states, from +17.8 up."]}}